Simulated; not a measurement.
{"title": "A matched pair for the selective deposition of Al₂O₃: Al(iBu)₃, with no inhibitor, on Ru(0001) and on SiO₂", "precursor": "Al(iBu)₃ [triisobutylaluminium]", "series": ["Selective deposition: Al(iBu)₃ [triisobutylaluminium], with no inhibitor, on two surfaces. The first is each member in turn, and the second is amorphous SiO₂ with 4.1 OH per nm²", "Selective deposition: each precursor, with no inhibitor, on two surfaces. The first is bare Ru(0001), and the second is amorphous SiO₂ with 4.1 OH per nm²"], "method": "Plane-wave PAW DFT, on periodic slabs. Learned potentials quenched any glass and proposed the poses and paths, and r²SCAN+rVV10 refined the lowest, so it gives the structures, bond lengths and charges. The other functionals' energies are single points on those structures, with hybrids only where the slab has a gap. A lower pose or path may exist, and only a few sorts of first reaction were searched.", "known_errors": "Such calculations failed our test of whether they predict a measured selectivity. A kinetic rule, which we fixed beforehand, turned their energies into a call of growth on one surface, on the other, or with no selectivity. It was right for 22 of 50 published cases (44%), where always saying “no selectivity” is right for 25. Of the 25 selective cases it got 6 and had 3 backwards, and it called 9 of the other 25 selective. Where all the functionals agreed it was right for 19 of 38. On 24 further cases it got 11, as does that same guess. This tests the slabs, the energies and that rule together, and says nothing of any one energy's accuracy. The simpler comparisons of rates that are given here weren't tested themselves, and neither they nor the methods' agreement should be read as a forecast of whether or where a film grows. Each surface is one small, ideal patch, which is taken to stay as it is. A rate is that of the most reactive site that was found, however scarce, so a face with few such sites can seem as reactive as one with many. Steps, grain boundaries, dirt, later reactions, the precursor's decomposition in the gas and the growth of nuclei are left out, so a ratio of first steps' rates isn't a film's selectivity. This method's transition states missed our check against measurements: r²SCAN+rVV10 put 18 of 19, mostly of small molecules on silicon and metals, lower against the gas than experiments do, and was off by 0.38 eV on average (76% of their mean size, or 3.7 decades in a rate at 250 °C), and rev-vdW-DF2 by 0.30 eV (59%). A second check judged r²SCAN+rVV10's mean errors by pass marks that we fixed beforehand. Its measurements are mostly of small molecules, and its desorptions mostly of weakly bound ones, near 200 K. The 55 free-energy barriers to desorption from metals were 22% off, mostly too high, which passes, but is no better than guessing one value for all (rev-vdW-DF2 was 30% off, mostly too low, and misses). Without Au and Ag r²SCAN+rVV10's error is 32%, which would miss. The 31 on bare oxides and graphite were 18% off, which passes (rev-vdW-DF2 was 29% off, and misses). The 20 prefactors of desorption were 1.5 decades off, mostly too high, which only just passes, but is no better than guessing one value for all. The 16 free-energy barriers to a first reaction on metals were 26% off, mostly too low, which misses (rev-vdW-DF2 was 26% off, mostly too low, and misses). The 14 free-energy barriers to a layer's decomposition on metals were 51% off, mostly too high, which misses, and is no better than guessing one value for all (rev-vdW-DF2 was 50% off, and misses). The worst was four times too high, in a perfect layer that left its fragments no free site, and 3 more layers gave no value. The 10 chances that a precursor reacts at a collision were 4.2 decades off, too high in 8, which misses, and is no better than guessing one value for all (rev-vdW-DF2 was 4.0 decades off, too high in 8, and misses). About half of those references are our estimates from the dose that saturates a face, whereas the calculation is for its best site. The 12 chances that H₂ or CH₄ reacts at a collision with a metal were 1.6 decades off, too high in 12, which passes (rev-vdW-DF2 was 1.0 decades off, too high in 10, and passes). The 43 full layers' densities were 27% off, which misses. On metals the outcome was right for 42 of 43 molecules that react on heating, and 18 of 27 that leave whole, which misses. Another 5 of its slowest cases hadn't ended. No rate was checked for a precursor of Mo, Ru or Hf, on a native oxide, or for any precursor on a layer. The SiO₂ slab isn't in its lowest form. The values here count from the slab as it was prepared, unless they say otherwise.", "definitions": "Energies are electronic ones, in eV, with no zero-point term. A binding energy, a top and a reaction energy count from the surface and the molecule apart, and are negative where they lie lower. A reaction's top is its highest saddle, or what stands in for one, and its products may lie higher still. Its barrier is that top above the whole molecule's bound state, as it's given. No barrier was searched between that state and the gas or a path's start, so the desorption barrier is taken as the binding's size. A reaction's values are those of the site where its path was followed, and its product may lie lower at another. A table of the fastest reaction's rates takes each method's own fastest at each temperature. A star marks what is bound to the surface, and ·H a molecule or ligand that has taken up a hydrogen.", "rates": {"about": "Rates are by transition-state theory, from each named method's energies on r²SCAN+rVV10's structures, with a value for each temperature. The spread is the range of the methods' logarithms. rev-vdW-DF2 and optB88-vdW are close kin, so their agreement shows little. Gases are ideal, with their translation, rigid rotation, symmetry number and spin. Calculated vibrations are r²SCAN+rVV10's harmonic ones, of the whole molecule and of the surface's light atoms that it engages. A small imaginary one counts as real, and any under 50 cm⁻¹ is raised to that. Estimated vibrations come from a rule of ours, which turns a gas's rigid motions into soft vibrations and is fitted to calculated ones, so their prefactors are only typical ones. On 919 calculated states, most of them outside that fit, it misses the free energy's thermal part by 12% on average (about 13-fold in a rate at 280 °C), and by far more with bulky ligands, so it's shifted to match a like calculated state where there is one. Every site is taken to cover 0.2 nm², to match the calculated one, to ignore its neighbours and to trap each molecule that strikes it while it's empty. Desorption follows from that by detailed balance. “At once” marks a constant over kT/h, about 10¹³ s⁻¹, where this theory fails and no spread is given. A reaction's rate is how fast an unreacted site is converted for good, if that were its only reaction. A product can fall back until its by-product leaves, or until a further step uses it up, which is assumed to take a second. Only the time that a site spends unreacted is counted, so a rate can exceed that step's. A reaction with no barrier, whose product lies below the bound molecule, is taken straight from the gas, with no wait as that molecule, so its rate is an upper limit. An H atom that splits off an arriving molecule on a metal is assumed not to return. The rate includes the wait for a molecule, so it can't exceed the collisions, and methods that all reach that limit may still differ on the barrier. Tunnelling, other conformers and a weakly bound molecule's free gliding are left out, so the spread isn't the whole error. These are single steps on an ideal face, and not rates of growth.", "celsius": [150, 250, 350], "pressures_Pa": {"precursor": 10}}, "surfaces": {"Ru(0001)": {"is": "bare Ru(0001)", "work_function_eV": {"r²SCAN+rVV10": 5.14}}, "SiO₂": {"is": "amorphous SiO₂ with 4.1 OH per nm²", "note": "This is one patch of 1.5 nm² of one glass, whose sites differ from each other and from other patches'. It has strained small rings, and hollows about 5 Å deep.", "slab's_band_edges_from_the_vacuum_eV": {"r²SCAN+rVV10": {"highest_filled": -8.15, "lowest_empty": -1.93}, "HSE06-D3(BJ)": {"highest_filled": -9.09, "lowest_empty": -1.75}}}}, "precursor_on_the_clean_surfaces": {"Ru(0001)": {"cell": "1.57 nm², 100 atoms before the gas, 3×3 k-points and 510 eV", "whole_molecule": {"held_by": "3 bonds between its Al and the face's Ru and 2 bonds between its C and the face's Ru", "shortest_distances_Å": {"its Al to the face's Ru": 2.56, "its C to the face's Ru": 2.25}, "its_most_stretched_bond": "Al–C, by 16%", "bader_charge_of_the_bound_molecule_e": 0.37, "binding_energy_eV": {"r²SCAN+rVV10": -3.22, "rev-vdW-DF2": -2.63, "optB88-vdW": -2.61, "spread": "0.61 eV (19%)"}, "vibrations": "calculated", "desorption": {"log10_prefactor_per_second_at_250_C": 20.2, "log10_rate_constant_per_second": {"r²SCAN+rVV10": [-18.9, -11.4, -6.4], "rev-vdW-DF2": [-11.9, -5.7, -1.6], "optB88-vdW": [-11.6, -5.5, -1.4], "spread": [7.3, 5.9, 5.0]}}}, "fastest_reaction_by_r²SCAN+rVV10_at_250_C": {"equation": "Al(iBu)₃ → AlC₄H₉* + C₄H₉* + C₄H₉*, in which further bonds part too", "doubts": ["Some of these results are doubtful; see the notes after them."], "sort": "scission of its Al–iBu bond", "bader_charge_of_the_gas's_atoms_at_its_end_e": 0.56, "vibrations": "calculated", "notes_on_the_results": {"doubts": ["No barrier was found on the path to its product, so its rate is an upper limit.", "Bonds other than its own changed too, and the energies include that.", "Its reaction energy is that of a lower form of the product, to which no way was calculated."]}}, "log10_rate_of_the_fastest_reaction_per_site_per_second": {"r²SCAN+rVV10": [4.3, 4.2, 4.2], "rev-vdW-DF2": [4.3, 4.2, 4.2], "optB88-vdW": [4.3, 4.2, 4.2], "spread": [0.0, 0.0, 0.0]}, "other_reactions": [{"equation": "Al(iBu)₃ → C₁₂H₂₆Al* + H*, by C–H scission", "doubts": ["Some of these results are doubtful; see the notes after them."], "r²SCAN+rVV10": {"top_eV": -2.74}, "notes_on_the_results": {"doubts": ["Another proposed path, which might be lower, came to nothing in DFT.", "Its reaction energy is that of a lower form of the product, to which no way was calculated."]}}]}, "SiO₂": {"cell": "1.45 nm², 101 atoms before the gas, 1×1 k-points and 540 eV", "whole_molecule": {"held_by": "1 bond between its Al and the face's O", "shortest_distances_Å": {"its Al to the face's O": 1.99}, "bader_charge_of_the_bound_molecule_e": 0.05, "binding_energy_eV": {"r²SCAN+rVV10": -1.5, "rev-vdW-DF2": -1.31, "optB88-vdW": -1.67, "HSE06-D3(BJ)": -1.55, "ωB97M-V": -1.51, "spread": "0.36 eV (24%)"}, "vibrations": "calculated", "desorption": {"log10_prefactor_per_second_at_250_C": 19.5, "log10_rate_constant_per_second": {"r²SCAN+rVV10": [2.7, 5.9, 8.1], "rev-vdW-DF2": [4.9, 7.7, 9.6], "optB88-vdW": [0.6, 4.2, 6.7], "HSE06-D3(BJ)": [2.0, 5.4, 7.6], "ωB97M-V": [2.5, 5.8, 7.9], "spread": [4.3, 3.5, 2.9]}}}, "fastest_reaction_by_r²SCAN+rVV10_at_250_C": {"equation": "O–H* + Al(iBu)₃ → O–Al(iBu)₂* + isobutane", "sort": "exchange of its iBu with the face's O–H", "lengths_at_its_top_Å": {"O–H, parting": 1.12, "Al–C, parting": 2.11, "H–C, forming": 1.51, "Al–O, forming": 1.93}, "barrier_eV": {"r²SCAN+rVV10": 0.38, "rev-vdW-DF2": 0.38, "optB88-vdW": 0.44, "HSE06-D3(BJ)": 0.45, "ωB97M-V": 0.57, "spread": "0.19 eV (50%)"}, "top_eV": {"r²SCAN+rVV10": -1.11, "rev-vdW-DF2": -0.93, "optB88-vdW": -1.23, "HSE06-D3(BJ)": -1.1, "ωB97M-V": -0.94, "spread": "0.30 eV (27%)"}, "reaction_energy_with_the_by_product_in_the_gas_eV": {"r²SCAN+rVV10": -2.65, "rev-vdW-DF2": -2.52, "optB88-vdW": -2.78, "HSE06-D3(BJ)": -2.7, "ωB97M-V": -2.64, "spread": "0.26 eV (10%)"}, "the_same_with_the_product_settled_to_a_lower_form_which_the_rates_do_not_use_eV": {"r²SCAN+rVV10": -2.78, "rev-vdW-DF2": -2.63, "optB88-vdW": -2.92, "HSE06-D3(BJ)": -2.82, "ωB97M-V": -2.76, "spread": "0.29 eV (10%)"}, "desorption_barrier_of_the_by_product_eV": {"r²SCAN+rVV10": 0.32, "rev-vdW-DF2": 0.31, "optB88-vdW": 0.43, "HSE06-D3(BJ)": 0.36, "ωB97M-V": 0.34, "spread": "0.12 eV (38%)"}, "vibrations": "calculated", "log10_prefactor_per_second_at_250_C": 11.7}, "log10_rate_of_the_fastest_reaction_per_site_per_second": {"r²SCAN+rVV10": [4.3, 4.2, 4.2], "rev-vdW-DF2": [4.3, 4.2, 3.8], "optB88-vdW": [4.3, 4.2, 4.2], "HSE06-D3(BJ)": [4.3, 4.2, 4.2], "ωB97M-V": [4.3, 4.2, 3.9], "spread": [0.0, 0.0, 0.4]}, "other_reactions": [{"equation": "Al(iBu)₃ → AlC₈H₁₈* + C₄H₉*", "doubts": ["Some of these results are doubtful; see the notes after them."], "r²SCAN+rVV10": {"top_eV": -0.25}, "notes_on_the_results": {"doubts": ["Its reaction energy is that of a lower form of the product, to which no way was calculated."]}}]}}, "comparison": {"about": "These are calculated steps on ideal slabs, and no forecast of whether or where a film grows, even where the methods agree. A rule that we built on such steps called 22 of 50 published cases of selective deposition rightly (44%), where always saying “no selectivity” gets 25. What follows comes from the same states as the rates above. The precursor's uptake is how often an empty site gains it for at least a second. Where the bound molecule stays that long, every collision is assumed to count, less any that a calculated saddle before that state turns back. Otherwise it's the collisions times the chance of its likeliest reaction that leaves its central atom there. It has a range where a product can fall back or carry that atom off, or where the whole molecule, if it ignored its neighbours, would fill most sites but leaves within a second, as the further step that uses that state up takes a second or no time. Where r²SCAN+rVV10 has a by-product leave within that second, its calculated exit is the further step, and gives no range.", "log10_of_the_precursor's_uptake_on_Ru(0001)_over_that_on_SiO₂": {"r²SCAN+rVV10": [0.0, 0.0, 0.0], "rev-vdW-DF2": [0.0, 0.0, 0.4], "optB88-vdW": [0.0, 0.0, 0.0], "spread": [0.0, 0.0, 0.4]}, "at_250_C": "By r²SCAN+rVV10, on Ru(0001) the precursor binds by 3.2 eV and stays, and is assumed to be taken up at every collision, which is an upper limit, as any barrier on its way in is left out. On SiO₂ the precursor is taken up by reacting (O–H* + Al(iBu)₃ → O–Al(iBu)₂* + isobutane), at about 10^4 s⁻¹. Its calculated uptake is within tenfold on the two by all 3 methods. It's over 1 s⁻¹ on both by all 3 methods."}, "run_times": {"about": "Measured hours of all the calculations that this pair draws on, most of which other records share. A card is a GPU.", "programs": ["dft", "dft", "PET-MAD-S 1.6.0", "simple-dftd3 1.7"], "r²SCAN+rVV10": {"core_hours": 1074.75}, "rev-vdW-DF2": {"core_hours": 80.63}, "optB88-vdW": {"core_hours": 50.75}, "HSE06-D3(BJ)": {"core_hours": 15.15}, "ωB97M-V": {"core_hours": 45.94, "card_hours": 0.01}, "searches, and other runs": {"core_hours": 129.96, "card_hours": 0.06}}}